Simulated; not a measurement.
{"formula": "FeV2O4", "space_group": "Fd-3m", "property": "formation and cohesive energy", "units": {"formation energy": "eV per atom", "cohesive energy": "eV per atom"}, "notes": ["The measured volume is a single paper's, mostly at room temperature, and other papers' can differ from it by 1 or 2%.", "These energies are for 0 K, without zero-point motion, and without spin–orbit coupling unless their method names it.", "The starting structure is a measured one from the Crystallography Open Database, with 14 atoms in the primitive cell.", "The ground states with a U are in r²SCAN+U (U = 2.5 eV on Fe and 1 eV on V) and PBE+U (U = 3.5 eV on Fe and 2.4 eV on V).", "Each ground state has the lowest of a few collinear magnetic orders, which needn't be the real crystal's.", "A method without structure_from relaxed the crystal itself. Its time sums all of its runs on this crystal, with any search of magnetic orders. A method with structure_from starts from that ground state, whose runs its time leaves out, and so does one with relaxed_again_from, which then relaxes the crystal by its own method. Runs on elements and free atoms, which many crystals share, are mostly left out too. Machines differ, so like runs' times can differ severalfold. K-points are counted before symmetry."], "notes_on_several_methods": [{"methods": ["LDA", "BLYP", "PBE", "PBEsol", "revPBE", "RPBE", "BEEF-vdW", "optB88-vdW", "PBE+D3", "rev-vdW-DF2", "revPBE+D3", "rVV10", "vdW-DF-cx", "vdW-DF2", "vdW-DF3-opt2"], "note": "The ground state's runs didn't search the filling of the open d or f shell, so a state of lower energy, perhaps with a gap, may have been missed."}], "caution": "Some of these results are doubtful; see the notes after them.", "calculated": {"the local density approximation": [{"method": "LDA", "program": "our DFT code", "notes": ["Its PAW files were made for PBE, and in tests two programs' LDA formation energies typically differed by 0.01 eV per atom, and by 0.02 in oxides."], "values": {"formation energy": -2.142}, "volume_above_measured_percent": -11.0, "magnetic_order": "ferrimagnetic", "vCPU_hours": 0.85, "longest_run": "Our DFT code, LDA single point (14 atoms, 4×4×4 k-mesh, spin-polarised): 79 s on 4 vCPUs (Intel Xeon)"}], "GGAs": [{"method": "BLYP", "program": "our DFT code", "values": {"formation energy": -2.068}, "volume_above_measured_percent": 1.9, "magnetic_order": "ferrimagnetic", "vCPU_hours": 0.49, "longest_run": "Our DFT code, BLYP relaxation (14 atoms, 6×6×6 k-mesh, spin-polarised, 8 steps): 24 s on 16 vCPUs (Intel Xeon)"}, {"method": "PBE", "program": "our DFT code", "values": {"formation energy": -1.909}, "volume_above_measured_percent": -1.5, "magnetic_order": "ferrimagnetic", "vCPU_hours": 0.75, "longest_run": "Our DFT code, PBE single point (28 atoms, 64 k-points, spin-polarised, light settings): 25 s on 4 vCPUs (AMD EPYC)"}, {"method": "PBEsol", "program": "our DFT code", "values": {"formation energy": -1.947}, "volume_above_measured_percent": -5.7, "magnetic_order": "ferrimagnetic, undecided", "vCPU_hours": 0.78, "longest_run": "Our DFT code, PBEsol relaxation (14 atoms, 6×6×6 k-mesh, spin-polarised, 8 steps): 2.0 min on 4 vCPUs (AMD EPYC)", "notes_on_the_results": {"notes": ["Its formation energy is from hcp Fe (space group P6_3/mmc, antiferromagnetic in PBEsol, unlike the real metal; PBEsol puts this form 37 meV per atom lower than bcc Fe), bcc V (space group Im-3m) and O₂ molecules."]}}, {"method": "revPBE", "program": "our DFT code", "values": {"formation energy": -1.789}, "volume_above_measured_percent": 0.7, "magnetic_order": "ferrimagnetic", "vCPU_hours": 0.5, "longest_run": "Our DFT code, revPBE single point (28 atoms, 64 k-points, spin-polarised, light settings): 42 s on 4 vCPUs (Intel Xeon)"}, {"method": "RPBE", "program": "our DFT code", "values": {"formation energy": -1.786}, "volume_above_measured_percent": 1.5, "magnetic_order": "ferrimagnetic", "vCPU_hours": 0.65, "longest_run": "Our DFT code, RPBE single point (28 atoms, 64 k-points, spin-polarised, light settings): 40 s on 4 vCPUs (Intel Xeon)"}], "GGAs with dispersion forces": [{"method": "BEEF-vdW", "program": "VASP 6.6.1", "values": {"formation energy": -1.961}, "volume_above_measured_percent": 0.6, "magnetic_order": "ferrimagnetic"}, {"method": "optB88-vdW", "program": "VASP 6.6.1", "values": {"formation energy": -2.174}, "volume_above_measured_percent": -2.3, "magnetic_order": "ferrimagnetic"}, {"method": "PBE+D3", "program": "our DFT code", "caution": "Some of these results are doubtful; see the notes after them.", "values": {"formation energy": -1.931}, "volume_above_measured_percent": -3.8, "magnetic_order": "ferrimagnetic", "vCPU_hours": 0.94, "longest_run": "Our DFT code, PBE+D3 single point (14 atoms, 600 k-points, spin-polarised): 51 s on 16 vCPUs (AMD EPYC)"}, {"method": "rev-vdW-DF2", "program": "VASP 6.6.1", "values": {"formation energy": -2.065}, "volume_above_measured_percent": -3.3, "magnetic_order": "ferrimagnetic, undecided"}, {"method": "revPBE+D3", "program": "our DFT code", "caution": "Some of these results are doubtful; see the notes after them.", "values": {"formation energy": -1.84}, "volume_above_measured_percent": -3.8, "magnetic_order": "ferrimagnetic", "vCPU_hours": 0.73, "longest_run": "Our DFT code, revPBE+D3 relaxation (14 atoms, 7×7×7 k-mesh, spin-polarised, 10 steps): 43 s on 16 vCPUs (AMD EPYC)"}, {"method": "rVV10", "program": "VASP 6.6.1", "values": {"formation energy": -2.095}, "volume_above_measured_percent": -0.2, "magnetic_order": "ferrimagnetic"}, {"method": "vdW-DF-cx", "program": "VASP 6.6.1", "values": {"formation energy": -2.014}, "volume_above_measured_percent": -4.5, "magnetic_order": "ferrimagnetic"}, {"method": "vdW-DF2", "program": "VASP 6.6.1", "values": {"formation energy": -2.256}, "volume_above_measured_percent": 4.3, "magnetic_order": "ferrimagnetic"}, {"method": "vdW-DF3-opt2", "program": "VASP 6.6.1", "values": {"formation energy": -2.094}, "volume_above_measured_percent": -3.8, "magnetic_order": "ferrimagnetic"}], "meta-GGAs": [{"method": "LAK", "program": "VASP 6.6.1", "values": {"formation energy": -2.417}, "volume_above_measured_percent": 0.8, "magnetic_order": "antiferromagnetic, undecided", "notes_on_the_results": {"notes": ["Its formation energy is from ferromagnetic bcc Fe (space group Im-3m), bcc V (space group Im-3m, antiferromagnetic in LAK, unlike the real metal) and O₂ molecules."]}}, {"method": "r²SCAN", "program": "our DFT code", "values": {"formation energy": -2.308, "cohesive energy": 5.93}, "volume_above_measured_percent": -2.7, "magnetic_order": "antiferromagnetic, undecided", "vCPU_hours": 1.7, "longest_run": "Our DFT code, r²SCAN single point (28 atoms, 64 k-points, spin-polarised, light settings): 91 s on 4 vCPUs (Intel Xeon)"}, {"method": "r²SCAN", "program": "VASP 6.6.1", "values": {"formation energy": -2.326, "cohesive energy": 5.92}, "volume_above_measured_percent": -2.7, "magnetic_order": "antiferromagnetic, undecided"}, {"method": "r²SCAN+D3", "program": "our DFT code", "caution": "Some of these results are doubtful; see the notes after them.", "values": {"formation energy": -2.322}, "volume_above_measured_percent": -3.7, "magnetic_order": "antiferromagnetic, undecided", "vCPU_hours": 2.4, "longest_run": "Our DFT code, r²SCAN+D3 relaxation (14 atoms, 7×7×7 k-mesh, spin-polarised, 6 steps): 1.8 min on 16 vCPUs (Intel Xeon)"}, {"method": "r²SCAN+D4", "program": "our DFT code", "values": {"formation energy": -2.357}, "volume_above_measured_percent": -3.4, "magnetic_order": "antiferromagnetic, undecided", "vCPU_hours": 2.1, "longest_run": "Our DFT code, r²SCAN+D4 single point (14 atoms, 5×5×5 k-mesh, spin-polarised, light settings): 75 s on 4 vCPUs (Intel Xeon)"}, {"method": "r²SCAN+rVV10", "program": "our DFT code", "values": {"formation energy": -2.348, "cohesive energy": 6.09}, "volume_above_measured_percent": -3.5, "magnetic_order": "antiferromagnetic, undecided", "vCPU_hours": 2.5, "longest_run": "Our DFT code, r²SCAN+rVV10 relaxation (14 atoms, 7×7×7 k-mesh, spin-polarised, 6 steps): 80 s on 16 vCPUs (AMD EPYC)"}], "functionals with a Hubbard U": [{"method": "PBE+U", "program": "our DFT code", "is_fitted_to_such_measurements": true, "notes": ["The reference energies of O₂, F₂, Cl₂ and each metal with a U, and most values of U, were fitted to measured formation enthalpies, which may have included this crystal's."], "values": {"formation energy": -2.251}, "volume_above_measured_percent": 3.9, "magnetic_order": "ferrimagnetic", "vCPU_hours": 2.3, "longest_run": "Our DFT code, PBE+U search for the lowest filling of the orbitals (14 atoms, 16 k-points, spin-polarised, light settings): 9.1 min on 4 vCPUs (Intel Xeon)", "notes_on_the_results": {"notes": ["Its relaxed structure has space group Fddd, to within 0.1 Å."]}}, {"method": "r²SCAN+U", "program": "our DFT code", "is_fitted_to_such_measurements": true, "notes": ["The reference energies of O₂, F₂, Cl₂ and each metal with a U, and most values of U, were fitted to measured formation enthalpies, which may have included this crystal's."], "values": {"formation energy": -2.245}, "volume_above_measured_percent": 0.9, "magnetic_order": "ferrimagnetic", "vCPU_hours": 2.8, "longest_run": "Our DFT code, r²SCAN+U single point (14 atoms, 4×4×4 k-mesh, spin-polarised): 5.8 min on 4 vCPUs (Intel Xeon)"}], "hybrid functionals": [{"method": "HSE06", "program": "our DFT code", "values": {"formation energy": -2.472}, "volume_above_measured_percent": 0.0, "magnetic_order": "ferrimagnetic, undecided", "vCPU_hours": 18, "longest_run": "Our DFT code, HSE06 relaxation (14 atoms, 4×4×4 k-mesh, spin-polarised, 8 steps): 36 min on 16 vCPUs (AMD EPYC)", "notes_on_the_results": {"notes": ["Its formation energy is from ferromagnetic bcc Fe (space group Im-3m), bcc V (space group Im-3m, ferromagnetic in the lowest state that our search found in HSE06, unlike the real metal; the moments lower it by about 35 meV per atom) and O₂ molecules."]}}, {"method": "HSE06+D3", "program": "our DFT code", "caution": "Some of these results are doubtful; see the notes after them.", "values": {"formation energy": -2.455}, "volume_above_measured_percent": -2.7, "magnetic_order": "ferrimagnetic, undecided", "vCPU_hours": 20, "longest_run": "Our DFT code, HSE06+D3 relaxation (14 atoms, 4×4×4 k-mesh, spin-polarised, 9 steps): 38 min on 16 vCPUs (AMD EPYC)", "notes_on_the_results": {"notes": ["Its relaxed structure has space group I4_1/amd, to within 0.1 Å.", "Its formation energy is from ferromagnetic bcc Fe (space group Im-3m), bcc V (space group Im-3m, ferromagnetic in the lowest state that our search found in HSE06+D3, unlike the real metal; the moments lower it by about 35 meV per atom) and O₂ molecules."]}}, {"method": "PBE0", "program": "our DFT code", "values": {"formation energy": -2.493}, "volume_above_measured_percent": 0.1, "magnetic_order": "ferrimagnetic, undecided", "vCPU_hours": 26, "longest_run": "Our DFT code, PBE0 relaxation (14 atoms, 4×4×4 k-mesh, spin-polarised, 8 steps): 60 min on 16 vCPUs (Intel Xeon)", "notes_on_the_results": {"notes": ["Its formation energy is from ferromagnetic bcc Fe (space group Im-3m), bcc V (space group Im-3m, ferromagnetic in the lowest state that our search found in PBE0, unlike the real metal) and O₂ molecules."]}}, {"method": "r²SCAN0", "program": "our DFT code", "values": {"formation energy": -2.793}, "volume_above_measured_percent": -0.5, "magnetic_order": "ferrimagnetic, undecided", "vCPU_hours": 28, "longest_run": "Our DFT code, r²SCAN0 relaxation (14 atoms, 4×4×4 k-mesh, spin-polarised, 8 steps): 56 min on 16 vCPUs (AMD EPYC)", "notes_on_the_results": {"notes": ["Its formation energy is from ferromagnetic bcc Fe (space group Im-3m), bcc V (space group Im-3m, ferromagnetic in the lowest state that our search found in r²SCAN0, unlike the real metal) and O₂ molecules."]}}, {"method": "r²SCANh", "program": "our DFT code", "values": {"formation energy": -2.483}, "volume_above_measured_percent": -1.0, "magnetic_order": "ferrimagnetic, undecided", "vCPU_hours": 15, "longest_run": "Our DFT code, r²SCANh relaxation (14 atoms, 4×4×4 k-mesh, spin-polarised, 9 steps): 21 min on 16 vCPUs (AMD EPYC)", "notes_on_the_results": {"notes": ["Its relaxed structure has space group I4_1/amd, to within 0.1 Å.", "Its formation energy is from ferromagnetic bcc Fe (space group Im-3m), bcc V (space group Im-3m, ferromagnetic in the lowest state that our search found in r²SCANh, unlike the real metal) and O₂ molecules."]}}]}, "without_a_value": [{"methods": ["AM05 in VASP"], "why": "It ran, and gave no value of this that we count. Its report says: Elemental O couldn't be calculated in AM05, so there is no formation energy."}, {"methods": ["optB86b-vdW in VASP"], "why": "It ran, and gave no value of this that we count. Its report says: Elemental Fe couldn't be calculated in optB86b-vdW, so there is no formation energy."}, {"methods": ["SCAN in VASP"], "why": "Our set-up doesn't run it."}, {"methods": ["MS2 in VASP"], "why": "It gave no result. It was stopped before it finished."}, {"methods": ["OFR2 in VASP"], "why": "Our set-up doesn't run it."}], "notes_on_the_results": {"notes_on_several_methods": [{"methods": ["PBE+D3", "revPBE+D3", "r²SCAN+D3", "HSE06+D3"], "note": "D3's coefficients change steeply with this crystal's size, which may have given it a false cell, energy, modulus or magnetic order."}]}}